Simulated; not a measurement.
{"formula": "SnO2", "space_group": "P4_2/mnm", "property": "the electronic and static permittivities, Born charges and optical vibrations at Γ", "method": {"name": "the dielectric response, starting from the crystal as relaxed in BLYP", "program": "our DFT code", "run_in": "BLYP", "as_run": ["Our DFT code calculated the response to a field and the vibrations at Γ by perturbation theory in BLYP, for the relaxed crystal."], "by_quantity": ["birefringence: BLYP, of the electrons alone, at long wavelengths; in size", "refractive index: BLYP, of the electrons alone, at long wavelengths"], "in_general": "Perturbation theory gives the electronic permittivity and, except in most magnets, the Born charges. Where it can't take the ground state's functional, another stands in. Harmonic vibrations give the ions' part. Against measurements, r²SCAN's electronic permittivity was typically 5% off (HSE06's 2%), at worst 31% high or 66% low, and the top frequency 3%. Across 120 crystals, r²SCAN's static permittivity was typically 4% off below 20, and 21% above. Our DFT code gives the electrons' response and force constants. A repeat uses VASP. Our own scripts take slopes where runs give only forces or Berry phases, impose symmetry and sum rules, find the modes, and apply Gonze and Lee's formulas.", "caveats": ["In our tests r²SCAN's ε∞ was 7% above measurement in GaAs, but 29% in Cu₂O, whose band edge has d states."]}, "notes": ["Our DFT code calculated the response to a field and the vibrations at Γ by perturbation theory in BLYP, for the relaxed crystal."], "caution": "Some of these results are doubtful; see the notes after them.", "values": {"electronic_permittivity": 5.1, "static_permittivity": 13.5, "refractive_index": 2.259, "birefringence": 0.052, "lowest_optical_vibration_at_Γ_in_cm⁻¹": 118, "highest_vibration_at_Γ_without_the_longitudinal_shift_in_cm⁻¹": 681, "highest_vibration_at_Γ_with_the_longitudinal_shift_in_cm⁻¹": 681}, "structure": {"cell": {"a": 4.88, "c": 3.265}, "sites": [["Sn", "2a", 0, 0, 0], ["O", "4f", 0.3068, 0.3068, 0]], "relaxed_in": "BLYP", "starting_structure": "a measured one from the Crystallography Open Database"}, "notes_on_the_results": {"notes": ["Electronic permittivity ε∞, with the ions held: 5.03 in the plane of a and b and 5.26 along c, with a mean of 5.10. Well below the gap and above the vibrations, the mean gives a refractive index of 2.259, and the birefringence is 0.052, with the higher index for a field along c. In BLYP, whose gaps are usually too narrow, the least direct gap is only 0.40 eV, so the index and the figures that follow from it may be too large. In our tests r²SCAN's ε∞ was 7% above measurement in GaAs, but 29% in Cu₂O, whose band edge has d states.", "Born charges in e, as means over directions: Sn +4.32 (principal values +3.58, +4.59 and +4.79), O −2.16 (principal values −2.90, −2.30 and −1.29).", "Static permittivity, with the ions free and the cell held: 14.5 in the plane of a and b and 11.5 along c, with a mean of 13.5. Of the 8.39 that the ions add to the mean, 3.67 comes from the vibration at 222 cm⁻¹ (kinetic energy 78% O and 22% Sn), 2.07 from that at 413 cm⁻¹ (79% O and 21% Sn) and 1.47 from that at 523 cm⁻¹ (92% O). The polar vibrations' mean frequency, weighted by what each adds and taken over inverse squares, is 275 cm⁻¹.", "Optical vibrations at Γ, without the longitudinal shift, in cm⁻¹: 118, 140, 222* (×2), 251* (×2), 341, 413*, 422 (×2), 508, 523* (×2), 563, 681. Those marked * are infrared-active. The lowest one's kinetic energy is 100% O, and the highest one's 100% O. With the field that a long polar wave brings, the polar vibrations reach 651 cm⁻¹ at most, so the highest frequency is still the 681 of one that isn't polar."], "on_the_method": {"caveats": ["In BLYP, whose gaps are usually too narrow, the least direct gap is only 0.40 eV, so the index and the figures that follow from it may be too large."]}}, "run_times": {"this_calculation": ["Our DFT code, BLYP DFPT Γ-point phonons, permittivity and Born charges with their ground state (6 atoms, 504 k-points, 2,016-point k-mesh for the field's response in a reduced basis): 50 s on 16 vCPUs (Intel Xeon)."]}}